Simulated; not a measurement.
{"material": "amorphous SiO₂/largely crystalline HfO₂ with an oxide layer of 75% Yb and 25% Ti", "family": "dipole layers between amorphous silica and largely crystalline hafnia", "design": {"dopant": "Ti", "codopant": "Yb", "share": 75}, "added_cations_1e14_per_cm2": {"Ti": 1.81, "Yb": 5.44}, "method": "Learned potentials made this structure. NEP89 quenched the two films, and PET-MAD relaxed them, and then, with every mass set to 25 u, melted the middle of the stack at 5000 K, held it at 3200 K for 4.5 ps, cooled it to 1400 K in 9 ps and then to 100 K, and relaxed it. r²SCAN in VASP at 420 eV (PAW, Γ point, dipole correction) then relaxed it for up to 12 steps, towards 0.12 eV/Å. Atoms tagged 0 stayed where the potentials put them, and those tagged 2 moved as one body. A threshold shift is the vacuum step of a blank, which is the same stack with a layer of HfO₂, less this stack's. The learned potential is poor for open 4f shells, so it melted Lu in place of Yb, and only the DFT relaxation tells the two apart. There Yb is trivalent, with its 4f electrons held in the core, so their levels are left out of the gap. Our DFT code has no PAW file of Eu, Gd or Yb with 4f in the core, so VASP calculated these cells. The undoped ones are our DFT code's.", "check_against_measurements": "This method missed its check: for six elements, differences between mean shifts were 0.32 V off, where 0.25 was allowed and predicting no change gives 0.44. That supports a large change's direction, and not its size. The other quantities are unchecked. Measured with Ti alone, in other stacks: about +0.25 V for 1 nm of its oxide (Maeng et al., Applied Physics Letters 96, 082905, 2010). No measured shift was compared for Yb.", "limits": "There is no silicon channel, gate metal or fixed charge, and the layer was put at the interface by hand. The potentials have no explicit long-range electrostatics. PET-MAD's energies favour large dipoles more than r²SCAN's do, so it probably exaggerates differences between layers. The slab's free faces can set its gap. The melt's height is fixed by an assumed volume for each oxide, which the added thickness mostly repeats.", "note": "This is one small glass. Its step scatters from glass to glass by 0.6 to 1.2 V, depending on the layer, so only the mean of many is a prediction. A state's shares are of its weight inside VASP's PAW spheres, and another division would give other shares.", "zero_of_the_shifts": "The blank only adds HfO₂ to HfO₂, which should shift nothing, yet its vacuum step lies 0.26 ± 0.05 V from that of the stack with no layer, for an unknown cause. So the zero of these shifts is unsure by about that much, and those from the blank were mostly more negative than the measured ones. This layer's mean shift is negative from the blank and positive from the stack with no layer, so the calculation doesn't show which way it moves a threshold.", "threshold_shift_of_all_cells_V": {"mean": -0.137, "standard_error": 0.068, "cells": 126, "mean_from_the_stack_with_no_layer": 0.123}, "r2SCAN": {"vacuum_step_hafnia_less_silica_eV": -2.276, "slab_gap_eV": 3.294, "highest_filled_state_shares": {"O": 0.94, "Si": 0.0, "Hf": 0.0, "Yb": 0.06, "Ti": 0.0}, "lowest_empty_state_shares": {"O": 0.06, "Si": 0.0, "Hf": 0.03, "Yb": 0.01, "Ti": 0.9}, "threshold_shift_V": 1.542, "largest_force_left_eV_per_angstrom": 0.101, "dopants": {"Ti": {"effective_coordination_number": 4.06, "oxygen_bond_angstrom": 1.87, "share_of_its_oxygens_on_Si": 0.25, "share_of_its_oxygens_on_Hf": 0.38}, "Yb": {"effective_coordination_number": 5.03, "oxygen_bond_angstrom": 2.188, "share_of_its_oxygens_on_Si": 0.4, "share_of_its_oxygens_on_Hf": 0.44}}, "Si_O_Si_bridges": 42, "oxygens_on_one_Si": 12, "O_O_bonds": 0}, "structure_from_the_learned_potentials": {"cell_angstrom": [10.5, 10.5, 29.0], "elements": "O O Si O O O O O O O Si O O O Si Si O O Si Si O O Si Si O O Si O Si Si O Si Si Si Si Si O Si Si O Si O Si O O O O O Si O O O O O O Si O O O O O O O Si O O Si O O O O O O Hf Hf Hf O O O Hf O O O O O Hf O O O Hf Hf Hf O O O Hf O O O O O Hf O O O O O O O Hf O O O O Hf O Hf O O Hf Hf O O O Hf O O O O O Hf O Hf Hf Hf Hf O Hf O O O Hf O Hf O O O Yb Yb O O O Ti O O Yb O Yb O O Ti Yb O Yb O", "tags": "101000101101001011110110100000111000111111111010111100001000001000010111221122212111221111121222212112122121221211111212211122222221111211122221111111111111111111111", "positions_angstrom": [[8.499, 8.624, 10.028], [10.096, 2.97, 6.032], [1.156, 9.254, 11.054], [10.276, 7.886, 8.155], [8.275, 9.634, 7.512], [0.673, 5.413, 7.274], [9.258, 6.017, 10.192], [6.567, 9.819, 5.367], [1.338, 6.127, 9.616], [0.696, 10.229, 12.27], [7.968, 6.648, 6.381], [1.834, 4.177, 15.77], [10.433, 0.871, 7.576], [6.603, 4.826, 8.373], [5.724, 4.795, 12.618], [10.237, 1.318, 6.022], [2.445, 1.836, 16.984], [4.931, 3.356, 12.673], [5.125, 2.09, 11.67], [2.398, 5.507, 10.674], [8.426, 7.992, 5.525], [3.685, 1.676, 11.008], [4.638, 5.976, 15.101], [3.906, 7.888, 7.931], [3.62, 6.51, 10.845], [9.047, 0.356, 5.397], [1.273, 0.52, 8.407], [5.052, 3.951, 6.551], [8.095, 9.594, 5.899], [8.754, 8.41, 8.464], [5.962, 2.672, 10.395], [3.99, 8.086, 10.894], [3.167, 2.525, 9.724], [2.573, 0.771, 5.868], [4.541, 2.48, 7.002], [5.128, 10.182, 6.032], [2.655, 8.852, 11.409], [10.499, 9.676, 13.606], [9.157, 7.426, 11.031], [8.253, 7.582, 12.314], [6.537, 4.149, 9.941], [5.263, 8.434, 11.74], [0.666, 4.114, 12.49], [2.896, 4.071, 10.121], [1.741, 5.358, 12.179], [2.347, 10.496, 7.303], [7.522, 9.47, 19.042], [4.578, 6.407, 7.782], [9.439, 4.387, 9.95], [0.002, 3.839, 11.026], [5.894, 5.187, 11.019], [8.036, 3.799, 10.37], [7.896, 7.128, 7.95], [5.435, 1.147, 6.714], [3.135, 2.264, 6.206], [9.962, 4.317, 6.994], [5.788, 0.855, 12.515], [4.354, 2.448, 8.609], [2.32, 7.533, 7.692], [6.473, 6.124, 6.024], [8.878, 5.3, 6.271], [1.109, 0.936, 5.187], [4.178, 8.558, 9.352], [0.96, 6.769, 8.167], [9.624, 3.639, 8.441], [4.681, 8.892, 6.917], [5.628, 5.337, 7.174], [1.824, 1.869, 9.116], [3.78, 10.468, 5.108], [0.19, 7.963, 11.195], [0.487, 10.49, 14.959], [1.0, 9.96, 9.601], [5.769, 5.68, 21.881], [7.024, 2.178, 23.463], [8.54, 3.798, 18.446], [5.713, 2.41, 19.711], [8.492, 5.682, 22.068], [5.77, 2.179, 21.881], [5.732, 0.43, 23.838], [6.312, 8.786, 16.308], [5.73, 7.435, 23.837], [2.047, 0.702, 19.668], [5.713, 7.038, 15.73], [5.147, 0.194, 16.447], [0.477, 3.931, 23.829], [9.608, 7.431, 22.356], [10.077, 9.178, 18.325], [9.814, 7.45, 20.3], [6.79, 7.045, 19.349], [3.649, 0.526, 17.854], [8.826, 0.465, 18.509], [7.026, 9.177, 23.463], [4.888, 0.374, 19.855], [3.244, 2.182, 22.077], [5.772, 9.176, 21.879], [9.607, 3.931, 22.355], [0.478, 0.43, 23.83], [4.453, 7.448, 20.309], [8.494, 9.18, 22.069], [3.759, 1.407, 14.507], [4.905, 8.676, 17.903], [4.356, 7.434, 22.367], [7.094, 1.91, 14.783], [8.174, 7.429, 23.886], [2.919, 3.931, 23.889], [9.987, 2.192, 18.21], [5.731, 3.933, 23.838], [6.763, 4.249, 19.341], [8.171, 3.931, 23.881], [1.769, 9.18, 23.463], [1.692, 4.044, 19.022], [0.477, 7.431, 23.83], [7.483, 1.879, 18.905], [9.881, 3.881, 20.266], [5.27, 5.651, 19.677], [9.499, 5.704, 18.473], [0.815, 2.307, 19.719], [0.52, 5.675, 21.873], [9.76, 2.293, 14.87], [1.77, 5.678, 23.461], [7.026, 5.681, 23.462], [1.725, 7.344, 19.425], [8.143, 4.202, 16.667], [8.571, 0.066, 16.528], [9.607, 0.432, 22.357], [3.242, 9.183, 22.077], [2.918, 0.431, 23.892], [3.242, 5.682, 22.075], [0.517, 2.179, 21.875], [8.173, 0.429, 23.884], [4.358, 0.432, 22.368], [9.987, 0.436, 20.212], [8.576, 7.537, 18.69], [1.071, 9.332, 19.669], [5.707, 8.942, 19.721], [4.358, 3.933, 22.366], [6.29, 9.606, 14.481], [3.213, 3.862, 17.168], [0.907, 7.092, 16.602], [0.519, 9.176, 21.875], [8.49, 2.18, 22.069], [1.771, 2.18, 23.461], [2.916, 7.431, 23.89], [0.58, 5.692, 19.751], [0.174, 8.133, 14.112], [8.895, 10.151, 13.525], [4.816, 5.835, 13.491], [1.61, 2.034, 14.886], [1.268, 6.132, 14.728], [7.139, 4.667, 13.306], [4.455, 3.907, 20.344], [3.892, 5.597, 18.22], [5.401, 0.908, 14.573], [1.413, 2.826, 13.002], [2.29, 9.465, 17.902], [8.459, 4.016, 14.653], [4.538, 2.448, 18.147], [2.892, 7.432, 17.495], [3.219, 6.755, 15.372], [8.186, 7.963, 16.73], [8.638, 0.955, 14.912], [10.218, 8.755, 16.189], [4.603, 4.541, 15.867], [6.948, 9.254, 12.466], [10.26, 4.825, 13.671]]}, "structure_after_r2SCAN": {"cell_angstrom": [10.5, 10.5, 29.0], "elements": "O O Si O O O O O O O Si O O O Si Si O O Si Si O O Si Si O O Si O Si Si O Si Si Si Si Si O Si Si O Si O Si O O O O O Si O O O O O O Si O O O O O O O Si O O Si O O O O O O Hf Hf Hf O O O Hf O O O O O Hf O O O Hf Hf Hf O O O Hf O O O O O Hf O O O O O O O Hf O O O O Hf O Hf O O Hf Hf O O O Hf O O O O O Hf O Hf Hf Hf Hf O Hf O O O Hf O Hf O O O Yb Yb O O O Ti O O Yb O Yb O O Ti Yb O Yb O", "tags": "101000101101001011110110100000111000111111111010111100001000001000010111221122212111221111121222212112122121221211111212211122222221111211122221111111111111111111111", "positions_angstrom": [[8.511, 8.624, 10.037], [10.096, 2.97, 6.032], [1.219, 9.249, 11.021], [10.276, 7.886, 8.155], [8.275, 9.634, 7.512], [0.673, 5.413, 7.274], [9.292, 6.029, 10.16], [6.567, 9.819, 5.367], [1.356, 6.123, 9.609], [0.778, 10.276, 12.201], [7.968, 6.648, 6.381], [1.892, 4.242, 15.719], [10.433, 0.871, 7.576], [6.603, 4.826, 8.373], [5.726, 4.82, 12.578], [10.237, 1.318, 6.022], [2.518, 1.932, 16.914], [5.037, 3.327, 12.659], [5.175, 2.084, 11.615], [2.437, 5.516, 10.645], [8.426, 7.992, 5.525], [3.719, 1.678, 11.0], [4.684, 6.035, 15.024], [3.906, 7.888, 7.931], [3.666, 6.509, 10.796], [9.047, 0.356, 5.397], [1.273, 0.52, 8.407], [5.052, 3.951, 6.551], [8.095, 9.594, 5.899], [8.754, 8.41, 8.464], [6.004, 2.662, 10.34], [4.039, 8.079, 10.878], [3.17, 2.519, 9.721], [2.573, 0.771, 5.868], [4.541, 2.48, 7.002], [5.128, 10.182, 6.032], [2.709, 8.838, 11.416], [10.602, 9.72, 13.538], [9.208, 7.422, 11.019], [8.312, 7.565, 12.312], [6.559, 4.154, 9.916], [5.32, 8.406, 11.733], [0.715, 4.145, 12.454], [2.918, 4.066, 10.121], [1.781, 5.386, 12.153], [2.347, 10.496, 7.303], [7.624, 9.6, 18.972], [4.578, 6.407, 7.782], [9.455, 4.394, 9.94], [0.022, 3.848, 11.014], [5.883, 5.18, 10.981], [8.052, 3.836, 10.399], [7.896, 7.128, 7.95], [5.435, 1.147, 6.714], [3.135, 2.264, 6.206], [9.962, 4.317, 6.994], [5.858, 0.84, 12.434], [4.354, 2.448, 8.609], [2.32, 7.533, 7.692], [6.473, 6.124, 6.024], [8.878, 5.3, 6.271], [1.109, 0.936, 5.187], [4.208, 8.575, 9.344], [0.96, 6.769, 8.167], [9.624, 3.639, 8.441], [4.681, 8.892, 6.917], [5.628, 5.337, 7.174], [1.821, 1.865, 9.129], [3.78, 10.468, 5.108], [0.231, 7.976, 11.173], [0.598, 10.531, 14.89], [1.042, 9.924, 9.568], [5.886, 5.815, 21.736], [7.141, 2.313, 23.318], [8.63, 3.91, 18.35], [5.805, 2.546, 19.573], [8.609, 5.817, 21.923], [5.887, 2.314, 21.736], [5.849, 0.564, 23.693], [6.389, 8.849, 16.194], [5.847, 7.57, 23.692], [2.125, 0.834, 19.564], [5.782, 7.116, 15.599], [5.227, 0.264, 16.334], [0.594, 4.066, 23.684], [9.725, 7.565, 22.211], [10.16, 9.312, 18.216], [9.911, 7.586, 20.178], [6.875, 7.181, 19.243], [3.75, 0.637, 17.747], [8.908, 0.592, 18.395], [7.143, 9.312, 23.318], [4.975, 0.494, 19.729], [3.361, 2.316, 21.932], [5.889, 9.31, 21.734], [9.724, 4.065, 22.21], [0.595, 0.565, 23.685], [4.553, 7.576, 20.184], [8.611, 9.314, 21.924], [3.788, 1.421, 14.411], [5.005, 8.773, 17.786], [4.473, 7.568, 22.222], [7.142, 2.001, 14.665], [8.29, 7.563, 23.741], [3.036, 4.065, 23.744], [10.064, 2.304, 18.09], [5.848, 4.068, 23.693], [6.833, 4.369, 19.18], [8.288, 4.065, 23.736], [1.886, 9.314, 23.318], [1.768, 4.177, 18.899], [0.594, 7.565, 23.685], [7.578, 2.003, 18.816], [9.983, 4.007, 20.138], [5.368, 5.778, 19.542], [9.539, 5.833, 18.396], [0.898, 2.426, 19.579], [0.637, 5.809, 21.728], [9.813, 2.319, 14.762], [1.887, 5.813, 23.316], [7.142, 5.815, 23.317], [1.802, 7.47, 19.324], [8.272, 4.282, 16.567], [8.626, 0.154, 16.445], [9.724, 0.566, 22.212], [3.359, 9.318, 21.932], [3.035, 0.566, 23.747], [3.36, 5.817, 21.93], [0.634, 2.313, 21.73], [8.29, 0.564, 23.739], [4.475, 0.566, 22.223], [10.079, 0.573, 20.089], [8.649, 7.677, 18.595], [1.157, 9.464, 19.546], [5.8, 9.063, 19.588], [4.475, 4.068, 22.221], [6.428, 9.681, 14.4], [3.276, 3.957, 17.105], [0.985, 7.183, 16.546], [0.636, 9.31, 21.73], [8.607, 2.314, 21.924], [1.888, 2.315, 23.316], [3.033, 7.565, 23.745], [0.652, 5.831, 19.608], [0.281, 8.179, 14.05], [8.99, 10.163, 13.458], [4.754, 5.83, 13.415], [1.644, 2.082, 14.846], [1.328, 6.163, 14.692], [7.132, 4.823, 13.299], [4.562, 4.041, 20.218], [3.978, 5.718, 18.12], [5.453, 0.962, 14.453], [1.468, 2.86, 12.965], [2.394, 9.581, 17.827], [8.482, 4.036, 14.546], [4.617, 2.548, 18.033], [2.983, 7.549, 17.419], [3.272, 6.813, 15.336], [8.257, 8.065, 16.651], [8.66, 0.994, 14.799], [10.297, 8.827, 16.106], [4.664, 4.609, 15.811], [7.029, 9.241, 12.377], [10.302, 4.859, 13.628]]}, "run_times": ["melt and quench of 2 cells with the learned potential PET-MAD, 64 runs (165 atoms): 2,220 to 6,643 s each on 4 vCPUs (AMD EPYC, Intel Xeon).", "r²SCAN relaxation in VASP, 127 runs (165 atoms): 1,233 to 15,288 s each on 16 vCPUs (AMD EPYC, Intel Xeon).", "HSE06 single point in VASP, 4 runs (165 atoms): 1,239 to 1,842 s each on 16 vCPUs (AMD EPYC, Intel Xeon)."]}